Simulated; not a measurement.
{"formula": "Zr2Ni", "space_group": "I4/mcm", "property": "relaxed structure and ground state", "method": {"name": "rVV10", "program": "VASP 6.6.1", "in_general": "The crystal is relaxed with density functional theory in VASP, a plane-wave PAW code, using rVV10, a nonlocal van der Waals functional, with spin. DFT starts from a learned potential's guess (PET-MAD or PET-OMat) where that lies near the starting structure, and from the starting structure too where the guess goes far. A few collinear magnetic orders are tried wherever a moment survives, and the relaxation keeps the starting symmetry unless such an order lowers it. All this is at 0 K, for perfectly ordered crystals, without zero-point energy, spin–orbit coupling or a Hubbard U. VASP gives the energies, forces and stresses, and our own optimiser moves the atoms and the cell, with the stress corrected for the finite cutoff."}, "structure": {"cell": {"a": 6.536, "c": 5.273}, "sites": [["Zr", "8h", 0.163, 0.663, 0], ["Ni", "4a", 0, 0, 0.25]], "relaxed_in": "rVV10", "starting_structure": "a measured one from the Crystallography Open Database", "before_relaxation": {"space_group": "I4/mcm", "cell": {"a": 6.487, "c": 5.266}, "sites": [["Zr", "8h", 0.1641, 0.6641, 0], ["Ni", "4a", 0, 0, 0.25]]}}, "values": {"volume_Å3_per_atom": 18.77, "density_g_per_cm3": 7.11, "formation_energy_eV_per_atom": -0.334, "band_gap_eV": 0.0, "magnetic_order": "none"}, "measured": ["Measured at an unlisted temperature: a = 6.487 Å and c = 5.266 Å (Zeitschrift für Physikalische Chemie (Frankfurt Am Main) 163, 219, 1989; COD 1539772). The relaxed volume is 1.6% larger. In the measured cell, the relaxed fractional coordinates put every atom within 0.01 Å of its measured place."], "notes_on_the_results": {"notes": ["Relaxed Zr₂Ni: space group I4/mcm, 6 atoms in the primitive cell, 18.77 Å³ per atom, 7.11 g/cm³", "Neighbours: Zr has 4 Ni at 2.78 Å and 11 Zr at 3.01 to 3.46 Å. Ni has 2 Ni at 2.64 Å and 8 Zr at 2.78 Å.", "Formation energy: −0.334 eV per atom, from hcp Zr (space group P6_3/mmc) and ferromagnetic fcc Ni (space group Fm-3m).", "Magnetism: no moments. No lower state came from starting with parallel or opposed spins.", "Band gap (rVV10): none, so it is a metal. The density of states at the Fermi level, averaged over about 0.1 eV, is 1.10 per eV per atom."]}, "run_times": {"this_calculation": ["VASP, rVV10 single point, 16 runs: from 35 s (6 atoms, 45 k-points, spin-polarised, light settings) to 4.1 min (12 atoms, 108 k-points, spin-polarised, light settings) on 16 vCPUs, summing to 29 min.", "The learned potential PET-OMat, finite-difference Hessian to precondition DFT's relaxation (6 atoms): 10 s on 4 vCPUs (AMD EPYC).", "VASP, rVV10 relaxation (6 atoms, 192 k-points, 3 steps): 2.8 min on 16 vCPUs (AMD EPYC).", "VASP, rVV10 single point with band energies (6 atoms, 360 k-points, bands at 106 k-points): 2.8 min on 16 vCPUs (Intel Xeon).", "Together these used 9.3 vCPU-hours."]}}